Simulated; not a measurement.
{"formula": "Cu3Mo2O9", "space_group": "P-1", "property": "surface energy and band edges", "of": {"face": "(0 1 0)", "termination": "O, with O at 0.35 Å and Mo at 1.70 Å beneath it as cut"}, "method": {"name": "r²SCAN on a slab, with HSE06 for the band edges that are marked so", "program": "dft", "known_error": "Magnets with a gap are untested, and on ten faces of other crystals ionisation energies were on average 0.8 eV too low in r²SCAN and 0.4 eV off in HSE06, and up to 1.7 and 1.1 too low."}, "notes": ["The slab was started in the crystal's magnetic order, and no other was tried at the face.", "The band edges are the crystal's own, and leave out the face's states in the gap.", "The moments are sizes, for each element's outermost atoms, however deep those lie. Each is within a sphere whose radius is about 0.4 of its atom's shortest bond, so a change in that bond at the face changes the value by that alone.", "The cut isn't flat, but goes round some atoms.", "The cut breaks 10.2 Cu–O (1.93 to 2.50 Å) bonds per nm², for the two new faces together.", "The slab's atoms weren't shaken in DFT, so any distortion that orders the orbitals at the face may have been missed. In our tests with a U on six faces whose ions have a choice of orbitals, shaking lowered two surface energies, by 12 and 23%.", "The slab is bare and stoichiometric. A learned potential (PET-OMat) chose its cut and starting positions, from which r²SCAN relaxed it, with its middle held. A reconstruction may have been missed.", "The remaining notes are on the crystal's structure and ground state.", "r²SCAN can choose the wrong magnetic order, or give one to a crystal that really has none."], "caution": "The crystal's structure or ground state is in some doubt; see the notes after the results.", "structure": {"cell": {"a": 7.274, "b": 7.779, "c": 8.066, "alpha": 66.25, "beta": 89.92, "gamma": 66.55}, "sites": [["Cu", "2i", 0.0692, 0.1536, 0.4751], ["Cu", "2i", 0.1311, 0.7847, 0.9085], ["Cu", "2i", 0.2895, 0.905, 0.2689], ["Mo", "2i", 0.2042, 0.285, 0.8125], ["Mo", "2i", 0.4381, 0.3292, 0.2921], ["O", "2i", 0.0288, 0.0185, 0.3346], ["O", "2i", 0.1224, 0.5398, 0.7856], ["O", "2i", 0.0925, 0.2896, 0.6177], ["O", "2i", 0.1371, 0.127, 0.0226], ["O", "2i", 0.2565, 0.5941, 0.1626], ["O", "2i", 0.3073, 0.1704, 0.3592], ["O", "2i", 0.3885, 0.7598, 0.8407], ["O", "2i", 0.4232, 0.6969, 0.5133], ["O", "2i", 0.4686, 0.1777, 0.8273]], "relaxed_in": "r²SCAN", "starting_structure": "a calculated one from the Materials Project", "slab": {"atoms": 168, "thickness_A": 19.2, "surface_cell": {"a": 10.85, "b": 10.87, "gamma": 95.9}}}, "values": {"surface_energy_J_per_m2": 0.47, "ionisation_energy_eV": 7.95, "electron_affinity_eV": 6.68, "ionisation_energy_hse06_eV": 9.07, "electron_affinity_hse06_eV": 5.6, "gap_at_face_eV": 0.89, "filled_surface_states_above_valence_top_eV": 0.14, "empty_surface_states_below_conduction_bottom_eV": 0.23, "tensile_surface_stress_averaged_over_directions_N_per_m": 0.3, "outer_atoms_move_out_from_slab_middle_A": {"O": -0.04}, "moment_within_spheres_of_topmost_atoms_μB": {"Cu": 0.53}, "their_moment_within_spheres_in_the_crystal_μB": {"Cu": 0.63}}, "ground_state": {"method": "r²SCAN", "program": "dft", "energy_above_hull_meV_per_atom": 2, "magnetic_order": "antiferromagnetic"}, "notes_on_the_results": {"notes": ["The remaining notes are on the crystal's structure and ground state.", "Without a U, the gap in r²SCAN of a compound with moments on an open d shell can be several times too narrow."]}, "run_times": {"this_property": ["The learned potential PET-OMat, first guess at the structure, which DFT may not use (56 atoms): 17 s on 4 vCPUs (AMD EPYC).", "The learned potential PET-OMat, screening and relaxations of candidate slabs, 6 runs: from 10 s (at most 96 atoms) to 32 min (at most 200 atoms, 13 faces) on 16 vCPUs, summing to 48 min.", "r²SCAN relaxation in a fixed cell, 5 runs (spin-polarised, cell with vacuum): from 2.9 min (112 atoms, 4 k-points, 6 steps) to 6.6 min (168 atoms, 2 k-points, 8 steps) on 16 vCPUs (AMD EPYC), summing to 27 min.", "r²SCAN relaxation in a fixed cell, 4 runs (spin-polarised, cell with vacuum): from 5.8 min (168 atoms, 8 k-points, 5 steps) to 44 min (280 atoms, 8 k-points, 8 steps) on 32 vCPUs, summing to 70 min.", "r²SCAN single point, 3 runs (spin-polarised, cell with vacuum): from 7.2 min (168 atoms, 15 k-points) to 33 min (280 atoms, 15 k-points) on 32 vCPUs, summing to 63 min.", "r²SCAN single point, 10 runs (spin-polarised): from 46 s (56 atoms, 54 k-points) to 11 min (280 atoms, 6 k-points, cell with vacuum) on 16 vCPUs, summing to 40 min.", "r²SCAN single point with band energies, 2 runs (280 atoms, spin-polarised, cell with vacuum): 14 min (8 k-points, bands at 11 k-points) and 27 min (15 k-points, bands at 10 k-points) on 32 vCPUs.", "r²SCAN single point with band energies, 3 runs (spin-polarised): from 19 s (56 atoms, 12 k-points, bands at 1 k-point) to 19 min (280 atoms, 6 k-points, bands at 10 k-points, cell with vacuum) on 16 vCPUs, summing to 29 min.", "HSE06 single point with band energies (56 atoms, 8 k-points, bands at 1 k-point, spin-polarised): 81 s on 32 vCPUs (AMD EPYC).", "HSE06 single point (112 atoms, 4 k-points, spin-polarised, cell with vacuum): 4.7 h on 32 vCPUs (Intel Xeon).", "Together these used 282 vCPU-hours.", "These runs were for 4 cuts of its faces together."]}}